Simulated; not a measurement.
{"formula": "Li8SiO6", "space_group": "P6_3cm", "property": "surface energy and band edges", "of": {"face": "(2 1 -3 0)", "termination": "LiO (out of Li2O), with LiO (out of Li2O) at 0.40 Å, Li (out of Li2O) at 0.76 Å, Li3O3 at 0.89 Å, Li (out of Li2O) at 1.14 Å and Li at 1.33 Å beneath it as cut"}, "method": {"name": "r²SCAN on a slab, with HSE06 for the band edges that are marked so", "program": "dft", "known_error": "In our tests on ten faces, ionisation energies were on average 0.4 eV off in HSE06 and 0.8 in r²SCAN, and up to 1.1 and 1.7 too low (MgO), and seven faces' affinities 0.3 and 0.4 eV off on average, and up to 0.9 and 1.2; the surface energy is untested."}, "notes": ["The band edges are the crystal's own, and leave out the face's states in the gap.", "The cut isn't flat, but goes round some atoms.", "The cut breaks 23.9 Li–O (1.91 to 2.14 Å) bonds per nm², for the two new faces together.", "The slab is bare and stoichiometric. A learned potential (PET-OMat) chose its cut and starting positions, from which r²SCAN relaxed it, with its middle held. A reconstruction may have been missed.", "The remaining notes are on the crystal's structure and ground state.", "The gap in r²SCAN is typically 20 to 30% too narrow, by our tests."], "caution": "Some of these results are doubtful; see the notes after them.", "structure": {"cell": {"a": 5.389, "c": 10.572}, "sites": [["Li", "4b", "1/3", "2/3", 0], ["Li", "6c", 0.3087, 0, 0.1416], ["Li", "6c", 0.3931, 0, 0.7822], ["Si", "2a", 0, 0, 0.4122], ["O", "2a", 0, 0, 0.2545], ["O", "4b", "1/3", "2/3", 0.1921], ["O", "6c", 0.2887, 0, 0.9587]], "relaxed_in": "r²SCAN", "starting_structure": "a measured one from the Crystallography Open Database", "slab": {"atoms": 270, "thickness_A": 15.9, "surface_cell": {"a": 10.57, "b": 14.26, "gamma": 90.0}}}, "values": {"surface_energy_J_per_m2": 1.04, "ionisation_energy_eV": 5.23, "electron_affinity_eV": -0.17, "ionisation_energy_hse06_eV": 6.0, "electron_affinity_hse06_eV": -0.46, "gap_at_face_eV": 3.0, "filled_surface_states_above_valence_top_eV": 0.55, "empty_surface_states_below_conduction_bottom_eV": 1.85, "tensile_surface_stress_averaged_over_directions_N_per_m": 0.6, "outer_atoms_move_out_from_slab_middle_A": {"Li": -0.06, "O": -0.18}}, "ground_state": {"method": "r²SCAN", "program": "dft", "energy_above_hull_meV_per_atom": 0, "magnetic_order": "none"}, "notes_on_the_results": {"notes": ["Those differ slightly, which adds to the error of any difference between the runs, and can by itself fail a check.", "Relaxing moves Li atoms by up to 1.1 Å, so the values are of a face that has rearranged, and may no longer end as it was cut."]}, "run_times": {"this_property": ["The learned potential PET-OMat, first guess at the structure, which DFT may not use (30 atoms): 9 s on 4 vCPUs (AMD EPYC).", "The learned potential PET-OMat, screening and relaxations of candidate slabs, 7 runs: from 9 s (at most 128 atoms) to 10 min (at most 200 atoms, 5 faces) on 16 vCPUs, summing to 31 min.", "r²SCAN single point (60 atoms, 16 k-points, cell with vacuum): 62 s on 4 vCPUs (AMD EPYC).", "r²SCAN single point (60 atoms, 121 k-points, cell with vacuum): 68 s on 16 vCPUs (AMD EPYC).", "r²SCAN single point, 5 runs (30 atoms): from 9 s (48 k-points) to 26 s (56 k-points) on 4 vCPUs (AMD EPYC), summing to 71 s.", "r²SCAN single point, 15 runs: from 12 s (90 atoms, 6 k-points, cell with vacuum) to 4.6 min (150 atoms, 44 k-points, cell with vacuum) on 16 vCPUs, summing to 21 min.", "r²SCAN relaxation in a fixed cell, 6 runs (cell with vacuum): from 18 s (90 atoms, 6 k-points, 4 steps) to 2.2 min (270 atoms, 4 k-points, 5 steps) on 16 vCPUs, summing to 5.7 min.", "r²SCAN single point with band energies, 3 runs (cell with vacuum): from 68 s (150 atoms, 8 k-points, bands at 18 k-points) to 3.5 min (270 atoms, 4 k-points, bands at 12 k-points) on 16 vCPUs (AMD EPYC), summing to 6.5 min.", "r²SCAN single point with band energies (30 atoms, 32 k-points, bands at 1 k-point): 8 s on 4 vCPUs (AMD EPYC).", "HSE06 single point with band energies (30 atoms, 32 k-points, bands at 1 k-point): 15 s on 16 vCPUs (AMD EPYC).", "HSE06 single point, 3 runs (cell with vacuum): from 62 s (90 atoms, 6 k-points) to 3.0 min (180 atoms, 2 k-points) on 16 vCPUs (AMD EPYC), summing to 5.9 min.", "Together these used 19 vCPU-hours.", "These runs were for 6 cuts of its faces together."]}}